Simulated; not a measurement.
{"formula": "SrMgPt", "space_group": "P-62m", "property": "optical response and colour of a metal", "method": {"name": "r²SCAN", "program": "dft", "known_error": "In our tests on 21 metals, its reflectance near 633 nm missed the measured one by 4 percentage points in the median, but by 19 to 28 in copper, TiN and AuAl₂, and in an earlier test by 38 in VN."}, "notes": ["The spectrum is that of independent particles, without local fields or spin–orbit coupling. The free electrons' damping isn't calculated, but taken as 0.1 eV. The transitions between bands are smeared by 0.1 eV, and their lifetimes, which would smooth peaks and dips, are left out.", "A reflectance is a flat surface's at normal incidence, and the colour is that of its mirror reflection in daylight. They and ε are means over polarisations. The film is free-standing and has that mean ε, and the sunlight is AM1.5G. The sphere is far smaller than the wavelength, and a value for a range is a mean over photon energy. The dip is the lowest clear local minimum from 390 to 750 nm, and its place is only rough.", "The lowest plasmon is taken as the first energy at which ε₁ rises through zero with an ε₂ under 2, or under 5 if that zero is sharp. The strongest peak of energy loss can lie far higher."], "caution": "The crystal's structure or ground state is in some doubt; see the notes after the results.", "values": {"unscreened_plasma_energy_of_free_electrons_eV": 3.72, "polarisation_of_plasmon_and_onset": "none, as they are those of the mean ε", "lowest_plasmon_eV": 7.84, "interband_onset_eV": null, "reflectance_percent": {"450 nm": 43, "550 nm": 65, "633 nm": 64, "650 nm": 64}, "permittivity_at_633_nm": {"ε1": -9.8, "ε2": 15}, "dip_in_reflectance": {"wavelength_nm": 420, "reflectance_percent": 38}, "interband_ε2": {"0.5 eV": 24, "0.75 eV": 45, "1 eV": 32, "1.25 eV": 28, "1.5 eV": 29, "2 eV": 14, "3 eV": 7.0, "5 eV": 3.5}, "plasmonic_quality_−ε1/ε2_at_633_nm": 0.66, "colour_CIELAB": {"L*": 83, "a*": -4, "b*": 18, "C*": 18}, "sunlight_absorbed_by_an_opaque_piece_percent": 40, "daylight_through_a_10_nm_film_percent": 38, "width_of_hyperbolic_range_eV": 0.0, "absorption_of_a_small_sphere_in_water_um2_per_um3": {"400 to 700 nm": 29, "700 to 1350 nm": 5.4}, "mean_interband_ε2_from_800_to_2500_nm": 32}, "structure": {"cell": {"a": 7.542, "c": 4.379}, "sites": [["Sr", "3f", 0.4167, 0, 0], ["Mg", "3g", 0.7626, 0, 0.5], ["Pt", "1a", 0, 0, 0], ["Pt", "2d", "1/3", "2/3", 0.5]], "relaxed_in": "r²SCAN", "starting_structure": "a calculated one from the Open Quantum Materials Database"}, "ground_state": {"method": "r²SCAN", "program": "dft", "energy_above_hull_meV_per_atom": 29, "magnetic_order": "none"}, "notes_on_the_results": {"notes": ["The mean ε₁ first rises through zero at 0.58 eV, but with an ε₂ of 36 that is too damped to count as a plasmon. The lowest zero that is sharp, or has little loss, is the plasmon at 7.84 eV. By axis, the lowest plasmons are: 5.75 eV (a zero at 0.54 eV is too damped) across c and none under 8 eV (a zero at 2.56 eV is too damped) along c.", "Up to 8 eV, the mean ε₂ of the transitions between bands has local peaks of 45 at 0.8 eV, 8.0 at 3.5 eV and 3.2 at 6.0 eV. It is already over 1 at 0.3 eV, the lowest energy that is looked at, so no onset is given. A clear window, in which it stays under 1 just above the plasmon, is looked for only where the plasmon lies under 5 eV.", "At 633 nm, by axis, ε is −13 + 16i across c and −3.4 + 13i along c. Depending on the polarisation, it reflects 70% across c and 53% along c, a contrast of 17 points.", "Between 0.5 and 5 eV, a small sphere of it in water absorbs with its most prominent peak at 2.75 eV, where its cross-section for each volume is 47 μm² per μm³ and ε is −3.3 + 5.2i for the polarisation that absorbs most. By 5 eV that cross-section has risen further, to 141. The sphere's plasmon needs ε₁ near −3.5 and a small ε₂.", "From 2.57 eV to 3.38 eV, ε₁ is negative for one polarisation and positive for another, and that is the widest of several such stretches. But to count as hyperbolic it has to be larger in size than ε₂ in both, and no such range is 0.05 eV wide. Within that stretch it comes nearest at 2.84 eV, where ε is −2.2 + 5.4i across c and 2.6 + 6.9i along c.", "The remaining notes are on the crystal's structure and ground state.", "The crystal lies 29 meV per atom above another structure of this formula, one from OQMD in space group P4/nmm.", "Another structure of this formula, one from the Materials Project in space group Pnma, lies 25 meV per atom below the crystal."]}, "run_times": {"this_property": ["r²SCAN single point with independent-particle optics (9 atoms, 360 k-points, 150 bands, k·p interpolation between the k-points): 2.8 min on 4 vCPUs (Intel Xeon)."]}}